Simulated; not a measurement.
{"formula": "MgCN2", "space_group": "R-3m", "property": "vacancy", "of": {"defect": "C vacancy", "charge": 0}, "method": {"name": "r²SCAN supercell, relaxed in a fixed cell", "program": "dft", "known_error": "In 25 pure metals the vacancy's energy was 0.3 eV from the measured one on average and up to 1.1 eV off, and five vacancies other than O's in compounds with a gap were 0.2 to 1.1 eV too low; no alloy or metallic compound was checked, and of magnetic compounds only two oxides, whose O vacancies were 0.3 and 0.9 eV too high."}, "notes": ["Those differ slightly, which adds to the error of any difference between the runs, and can by itself fail a check.", "It is in a supercell of 100 atoms that repeats every 10.5 Å.", "In the compound the chemical potential of C is at most its element's, and wherever it is lower, the vacancy costs less by as much.", "Only the neutral defect was calculated, though in a crystal with a gap a charged one may cost less.", "The remaining notes are on the crystal's structure and ground state.", "The gap in r²SCAN is typically 20 to 30% too narrow, by our tests."], "caution": "The crystal's structure or ground state is in some doubt; see the notes after the results.", "structure": {"cell": {"a": 3.264, "c": 14.125}, "sites": [["Mg", "3a", 0, 0, 0], ["C", "3b", 0, 0, 0.5], ["N", "6c", 0, 0, 0.4134]], "relaxed_in": "r²SCAN", "starting_structure": "a calculated one from the Materials Project"}, "values": {"formation_energy_with_its_atom_put_in_its_element_eV": 3.75, "the_same_with_no_atom_moved_eV": 8.97, "element_as": "graphite (space group P6_3/mmc)", "change_of_net_moment_muB": 2.0}, "ground_state": {"method": "r²SCAN", "program": "dft", "energy_above_hull_meV_per_atom": 0, "magnetic_order": "none"}, "notes_on_the_results": {"notes": ["Relaxing moves the nearest atoms: 2 N by 0.57 Å inwards. The distances that shorten by 0.4 Å or more, to under 3.6 Å, are 1 N–N from 2.45 to 1.30 Å and 6 Mg–N from 4.04 to 3.44 Å.", "The crystal's gap in r²SCAN is 4.29 eV, and the vacancy leaves 2.0 electrons in it, about 2.1 eV above the valence band. Its empty levels lie down to about 0.1 eV under the conduction band.", "A learned potential (PET-OMat) gave DFT its first guess, and found no other low minimum by pushing the atoms around this vacancy. From the undistorted crystal, DFT reached the same energy. A further starting structure for DFT had a new bond between two of the vacancy's anions. That gave no clearly lower form.", "The remaining notes are on the crystal's structure and ground state.", "Learned potentials relaxed some other structures of this formula and put them higher, and DFT didn't calculate them, so one may still be lower."]}, "run_times": {"this_property": ["The learned potential PET-OMat, relaxations of a supercell with a vacancy (99 atoms, 1 defect position): 1.8 min on 16 vCPUs (AMD EPYC).", "r²SCAN relaxation in a fixed cell, 7 runs (2×2×2 k-mesh): from 17 s (100 atoms, 5 steps) to 34 s (99 atoms, spin-polarised, 4 steps) on 16 vCPUs (AMD EPYC), summing to 3.2 min.", "r²SCAN single point, 8 runs (99 atoms, spin-polarised): from 15 s (2×2×2 k-mesh) to 37 s (3×3×3 k-mesh) on 16 vCPUs (AMD EPYC), summing to 3.5 min.", "r²SCAN single point, 2 runs (4 atoms): 4 s (200 k-points) and 4 s (675 k-points) on 4 vCPUs (AMD EPYC).", "r²SCAN single point, 6 runs (99 atoms, 2×2×2 k-mesh, spin-polarised): 39 to 86 s each on 16 vCPUs (AMD EPYC), summing to 7.1 min.", "Together these used 4.2 vCPU-hours.", "Its runs, timed or not, include those on the perfect crystal, but not any shared ones behind its element's energy."]}}